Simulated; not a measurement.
{"formula": "Tb2Rh3Si5", "space_group": "C2/c", "property": "orbital make-up of the electronic states", "method": {"name": "r²SCAN, with Löwdin's projections of the states", "program": "our DFT code", "known_error": "In our tests on 61 crystals, our DFT code and VASP agreed within 0.05 eV on a centre and 1 point on a share nine times in ten, but another choice of orbitals often changes a share by 10 to 60% of itself, and typically moves a centre by 0.1 eV, or by 0.3 for an early metal's d and 0.7 for a metal's p."}, "notes": ["Our DFT code projects the states on free atoms' orbitals, made orthogonal by Löwdin's method, and our own script averages over energy, so counts and shares are approximate.", "A shell's centre is the mean energy of the middle 80% of its filled states, over all its element's atoms, and its marks are the means around their 10% and 90% points. Its count includes its share of the bonds, so a formally empty shell has one too.", "Energies are from the Fermi level, and states are counted down to −12 eV, or −17 for Tb 5d and Si 3p. A shell may have gaps between its marks, so its centre is a mean and needn't be a level. Weight in a distant band can pull a mark far out, and the centre too.", "Densities of states are of both spins, and are converged to about 5%, except beside narrow peaks and in dips. Those at the Fermi level are averaged over about 0.1 eV, so beside a steep edge they take in its tail.", "The rest of the states lies in shells that aren't named, such as most elements' outer s, or in no orbital, as between the atoms. Most metals' empty p shells aren't projected on, so their neighbours' counts and shares take in part of that weight.", "The d shell of Tb is wide enough to take in part of the neighbours' states, so its weight in the filled states and at the Fermi level can be too high.", "The remaining notes are on the crystal's structure and ground state.", "Tb is calculated as trivalent, with its 4f electrons held in the core, so their moment and levels are left out. Its PAW file is pslibrary's, regenerated with an added f projector that was set by agreement with VASP."], "values": {"filled_shells": {"Tb 5d": {"electrons_per_atom": 2.3, "centre_eV": -3.09, "lower_mark_eV": -8.2, "upper_mark_eV": -0.6}, "Rh 4d": {"electrons_per_atom": 8.4, "centre_eV": -3.61, "lower_mark_eV": -5.8, "upper_mark_eV": -1.6}, "Si 3p": {"electrons_per_atom": 2.7, "centre_eV": -4.13, "lower_mark_eV": -8.0, "upper_mark_eV": -1.1}}, "states_at_the_fermi_level_per_eV_per_atom": 0.38, "mean_states_per_eV_per_atom_in_ranges_from_the_fermi_level": {"−1.5 to 0 eV": 0.39, "−0.3 to 0 eV": 0.34, "0 to 0.3 eV": 0.39, "0 to 1.5 eV": 0.3}, "shares_at_the_fermi_level_percent": {"Rh 4d": 39, "Si 3p": 29, "Tb 5d": 24, "the rest": 9}, "states_at_the_fermi_level_per_eV_per_atom_of_its_element": {"Tb 5d": 0.45, "Rh 4d": 0.49, "Si 3p": 0.22}}, "structure": {"cell": {"a": 11.083, "b": 11.772, "c": 5.669, "beta": 118.29}, "sites": [["Tb", "8f", 0.2327, 0.1338, 0.2384], ["Rh", "4e", 0, 0.5021, 0.25], ["Rh", "8f", 0.1009, 0.1394, 0.6262], ["Si", "4e", 0, 0.0114, 0.25], ["Si", "4e", 0, 0.2757, 0.25], ["Si", "4e", 0, 0.7113, 0.25], ["Si", "8f", 0.1609, 0.3954, 0.1605]], "relaxed_in": "r²SCAN", "starting_structure": "a calculated one from the Materials Project"}, "ground_state": {"method": "r²SCAN", "program": "our DFT code", "energy_above_hull_meV_per_atom": 0, "magnetic_order_without_4f_moments": "none"}, "notes_on_the_results": {"notes": ["Within 1.5 eV of the Fermi level the density of states, per eV and atom and averaged over about 0.1 eV, is highest (0.55) at −1.20 eV. Within 1.5 eV of the Fermi level it is lowest (0.23) at +0.55 eV."]}, "run_times": {"this_property": ["Our DFT code, r²SCAN single point with density of states (20 atoms, 175 k-points, 1,053-point k-mesh for the density of states): 81 s on 16 vCPUs (AMD EPYC)."]}}